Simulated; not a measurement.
{"formula": "CaY2Sc", "space_group": "P4/mmm", "property": "Bader charges", "method": {"name": "r²SCAN, with Bader's analysis of the density", "program": "our DFT code", "known_error": "In our tests on over 100 crystals, our DFT code's and VASP's mean charges of an element differed by 0.01 e in the median, and by about 0.3 e at most, in perchlorates, where our DFT code's match a calculation with all the electrons."}, "notes": ["A Bader charge is not an oxidation state: in a salt it's usually smaller, and in an alloy it also counts how the atoms share the space.", "Our own script averages the atoms' charges, and gives any maximum of the density on a bond between two like atoms of a non-metal or metalloid to those atoms.", "Electrons between the atoms, as in an electride, count as an atom's unless the density has a maximum there."], "caution": "The crystal's structure or ground state is in some doubt; see the notes after the results.", "values": {"mean_charges_e": {"Ca": 1.05, "Y": -0.06, "Sc": -0.92}, "mean_basin_volumes_Å3": {"Ca": 21.2, "Y": 38.9, "Sc": 35.7}}, "structure": {"cell": {"a": 3.712, "c": 9.77}, "sites": [["Ca", "1a", 0, 0, 0], ["Y", "2h", 0.5, 0.5, 0.2907], ["Sc", "1b", 0, 0, 0.5]], "relaxed_in": "r²SCAN", "starting_structure": "a calculated one from the Alexandria database"}, "ground_state": {"method": "r²SCAN", "program": "our DFT code", "energy_above_hull_meV_per_atom": 75, "magnetic_order": "antiferromagnetic"}, "notes_on_the_results": {"notes": ["The remaining notes are on the crystal's structure and ground state.", "DFT often gives a metal weak moments that the real one lacks, so this one's may not be real."]}, "run_times": {"this_property": ["Our DFT code, r²SCAN single point with Bader charges (4 atoms, 1,568 k-points, spin-polarised): 2.4 min on 4 vCPUs (AMD EPYC)."]}}